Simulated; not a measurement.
{"formula": "PrNi2", "space_group": "Fd-3m", "property": "Bader charges", "method": {"name": "r²SCAN, with Bader's analysis of the density", "program": "our DFT code", "known_error": "In our tests on ten compounds of lanthanides with 4f in the core, our DFT code's charge on the lanthanide was 0.03 to 0.08 e higher than VASP's, and no other element's differed by more."}, "notes": ["A Bader charge is not an oxidation state: in a salt it's usually smaller, and in an alloy it also counts how the atoms share the space.", "Our own script averages the atoms' charges, and gives any maximum of the density on a bond between two like atoms of a non-metal or metalloid to those atoms.", "Electrons between the atoms, as in an electride, count as an atom's unless the density has a maximum there.", "The remaining notes are on the crystal's structure and ground state.", "A real form can lie above another if it is made at high pressure or temperature. DFT can also misrank two forms, as r²SCAN puts rutile above anatase, and hcp Co above bcc.", "Pr is calculated as trivalent, with its 4f electrons held in the core, so their moment and levels are left out. Its PAW file is pslibrary's, regenerated with an added f projector that was set by agreement with VASP."], "structure": {"origin_choice": 2, "cell": {"a": 7.301}, "sites": [["Pr", "8a", 0.125, 0.125, 0.125], ["Ni", "16d", 0.5, 0.5, 0.5]], "relaxed_in": "r²SCAN", "starting_structure": "a calculated one from the Materials Project"}, "values": {"mean_charges_e": {"Pr": 1.21, "Ni": -0.61}, "mean_basin_volumes_Å3": {"Pr": 18.6, "Ni": 15.0}}, "ground_state": {"method": "r²SCAN", "program": "our DFT code", "energy_above_hull_meV_per_atom": 32, "magnetic_order_without_4f_moments": "none"}, "notes_on_the_results": {"notes": ["The remaining notes are on the crystal's structure and ground state.", "The crystal lies 32 meV per atom above another structure of this formula, one from Alexandria in space group P6/mmm."]}, "run_times": {"this_property": ["Our DFT code, r²SCAN single point with Bader charges (6 atoms, 1,024 k-points): 11 s on 4 vCPUs (AMD EPYC)."]}}